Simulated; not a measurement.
{"formula": "Sr2Au6Ge3", "space_group": "P-62m", "property": "Bader charges", "method": {"name": "r²SCAN, with Bader's analysis of the density", "program": "our DFT code", "known_error": "In our tests on over 100 crystals, our DFT code's and VASP's mean charges of an element differed by 0.01 e in the median, and by about 0.3 e at most, in perchlorates, where our DFT code's match a calculation with all the electrons."}, "notes": ["Sites are numbered by element in the order of the structure's list, and are given only where an element's atoms differ by 0.05 e or more.", "A Bader charge is not an oxidation state: in a salt it's usually smaller, and in an alloy it also counts how the atoms share the space.", "Our own script averages the atoms' charges, and gives any maximum of the density on a bond between two like atoms of a non-metal or metalloid to those atoms.", "Electrons between the atoms, as in an electride, count as an atom's unless the density has a maximum there.", "The values leave out spin–orbit coupling."], "structure": {"cell": {"a": 7.833, "c": 4.512}, "sites": [["Sr", "2c", "1/3", "2/3", 0], ["Au", "3f", 0.2071, 0, 0], ["Au", "3g", 0.6793, 0, 0.5], ["Ge", "3g", 0.3534, 0, 0.5]], "relaxed_in": "r²SCAN", "starting_structure": "a calculated one from the Alexandria database"}, "values": {"mean_charges_e": {"Sr": 1.46, "Au": -0.58, "Ge": 0.18}, "charges_of_unlike_sites_e": {"Au1": -0.52, "Au2": -0.64}, "mean_basin_volumes_Å3": {"Sr": 18.5, "Au": 24.8, "Ge": 18.1}}, "ground_state": {"method": "r²SCAN", "program": "our DFT code", "energy_above_hull_meV_per_atom": 23, "magnetic_order": "none"}, "run_times": {"this_property": ["Our DFT code, r²SCAN single point with Bader charges (11 atoms, 539 k-points): 53 s on 4 vCPUs (AMD EPYC)."]}}